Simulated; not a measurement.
{"property": "capture of carriers at a defect's level", "host": "α-Al₂O₃", "formula": "Al2O3", "space_group": "R-3c", "defect": "an interstitial Mo", "symbol": "Mo_i", "level": "(+3/+2)", "series": ["Capture at the levels of Mo_i in α-Al₂O₃", "Capture at the (+3/+2) level of Mo_i in α-Al₂O₃, alone and with a neighbouring defect", "Capture at the (+3/+2) level of interstitials in α-Al₂O₃", "Capture at the (+3/+2) level of interstitial Mo, in several hosts"], "method": "Every value is calculated by DFT, and not measured, in our plane-wave PAW DFT code. Each is under its method's name: the screened hybrid HSE06; DD-r²SCAN, which is r²SCAN with a share of 1/ε∞ = 0.322 of unscreened exact exchange; the middle-range hybrid HISS; or plain r²SCAN, whose gap is too narrow. The cell has 190 sites, on r²SCAN's lattice, with one mean-value k-point and smooth cutoffs centred on 510 eV (HSE06 and HISS) and 540 eV (DD-r²SCAN and r²SCAN). Each charge's start came from a search of many sites, shapes and spins in r²SCAN and HSE06. HSE06 relaxed those starts. To find two states that a downhill path joins, one charge's structure is then given the other charge and relaxed. Each method relaxed both states at those spins, and followed each along the line through the minima, with closed shells kept unpolarised. Lower electronic states were searched for at both minima's structures, and not at the other points. The points take a looser SCF tolerance than the default, which moved a test's energy by under 0.2 meV. Where the carrier leaves its orbital on the defect, the difference of the two curves is extended as a straight line. Levels have Kumagai and Oba's correction (Phys. Rev. B 89, 195205), and count from that method's own band edges. The ions beyond the cell are added, as a second vibration that a point charge displaces, to the relaxation energies, Huang–Rhys factors, light, barriers and cross-sections. Cross-sections follow Alkauskas, Yan and Van de Walle (Phys. Rev. B 90, 075202), on each method's anharmonic curves. All take HSE06's electron–phonon coupling with the bands within 26 meV of the edge, uncorrected for the cell's charge, and a point charge's Sommerfeld factor at HSE06's harmonic mean mass. That analysis is by our own code. There is no spin–orbit coupling, dispersion term, vibrational entropy or narrowing of the gap by vibrations.", "lab_check": {"result": "This kind missed most of the marks that were set before it was compared with measurements. Only its levels passed. The figures are HSE06's, mostly for Si, Ge and GaN, and no gate oxide or silicon nitride was checked.", "levels": "Passed in HSE06 and DD-r²SCAN, and missed in the other two. 55 of 57 were found, and missed by 0.13 eV on average (10% of the gap), and by up to 0.67. DD-r²SCAN's missed by 0.13, HISS's by 0.18 and r²SCAN's by 0.28. Differences within a host missed by 0.14 eV, which is 90% of their mean size, though those over 0.2 eV had the right sign in 93% of pairs. The only three in oxides (Ga₂O₃ and ZnO) were all about 0.4 eV too shallow (34 to 71% of their depth). HSE06's gaps of GaN and AlN are 8% too narrow, and the other hybrids' 5 to 16% too wide. Oxides' gaps may be further off.", "relaxation_energies": "Missed. 20 were too large by 0.17 eV on average (53% of the measured mean), as an offset and not a factor, and the other hybrids' were larger still. In GaN about 0.07 eV of that comes from how the measured ones are defined. Changes within a host were good to 28%, and those over 0.1 eV had the right sign in 96% of pairs. Ten phonon energies were 37% too low, largely as they leave out the ions beyond the cell.", "light": "Missed. All 16 energies were too low, by 0.45 eV on average (17%; DD-r²SCAN's missed by 12% and HISS's by 11%) and by up to 1.3 in ZnO, though changes over 0.2 eV within a host all had the right sign. Ten widths in GaN were within 11% on average, but their order was unreliable.", "cross_sections": "Missed badly. 30 of 44 got a value. The 16 that release under three times their relaxation energy were off by a median factor of 10, and by up to 10⁵. The other 14 were off by a median factor of about 6,000, and by up to 10¹⁰ or more, nearly all too low, as were all 7 at attractive centres.", "barriers": "Missed. The cross-sections' own had a value for only 11, which missed by 0.02 eV on average, or as much as their size. Of the 16 classical barriers on the curves, 8 were under 0.1 eV, and the rest were 0.12 to 2.3 eV. So a high barrier or a small cross-section here doesn't show that the real capture is slow."}, "known_error": "A random sample, of 69 levels of 25 defects, was repeated in HSE06 in a cell about twice as large, at one k-point. In gaps over 2 eV the levels moved by 0.3% of the gap on average, the relaxation energies by 1.5% of their mean and the barriers by 5% of theirs. In narrower gaps those were 1.3%, 7% and 27%, the last mostly in a few cases. Cross-sections typically moved under twofold, but at worst by over 10⁵ (in Ge). By the later, fuller set of those repeats, about one in nine distances between the minima, and one in seven Huang–Rhys factors, moved by 10% or more. Searching 26 crossings in all coordinates changed their barriers by about 20% of their mean, and lowered 5 by over 0.1 eV. In a small cell, VASP's HSE06 repeated 172 sums of the two relaxation energies to 0.3% of their mean in the wider gaps, and to 0.5% in the narrower. In one more it ended in another electronic state, and was 55% higher. A barrier that rests on an extended curve is rough. Searching 47 defects again, with three times the random moves, found a state that was over 0.1 eV lower at 5 of their 154 stable charges (3%), all in oxides.", "definitions": "Q is the mass-weighted distance along the straight line from the higher charge's minimum (x = 0) to the lower's (x = 1). A charge's relaxation energy is its energy at the other's structure above its own minimum. Its phonon energy is from the cell's curvature along Q about that minimum, and its Huang–Rhys factor counts the phonons in its relaxation. A barrier on the curves is the least classical energy at which the two states meet, with the carrier at its band's edge. Tunnelling or a crossing off the line can make a real activation energy far lower, and a repulsive centre's field adds to it. Marcus's is (released − λ)²/4λ, for the mean relaxation energy λ, where the two are within twofold. A capture is inverted if it releases more than the final charge's relaxation energy. Light's energies are vertical ones, between the level and that band's edge. They're given where they lie in the gap and both charges keep the carrier on the defect, and don't show that it glows. A width is at half height, for a Gaussian. It takes one vibration along the line for all those in the cell, and so is narrower than they would give wherever soft and stiff ones both take part. A cross-section is for direct capture by many phonons alone, into one final structure, and is the coefficient over √(3kT/m), with the density-of-states mass. It leaves out capture through excited or hydrogen-like states, other vibrations, Auger capture and light, so a real one can be far larger. The carrier is taken to be in its band, though many oxides trap holes by themselves. A host's atom between the sites, with an empty site beside it, has sometimes just swung aside by about 1 Å, with its bonds whole. A small v is a vacancy.", "notes_with_values_in_HSE06_unless_they_name_another_method": ["Some of these results are doubtful; see the notes after them."], "band_gap_eV": {"HSE06": 8.11, "DD-r²SCAN": 10.15, "HISS": 9.45, "r²SCAN": 7.15}, "level_above_valence_band_eV": {"HSE06": 2.9, "DD-r²SCAN": 4.03, "HISS": 3.58, "r²SCAN": 2.15}, "distance_between_the_minima_u½Å": {"HSE06": 1.53, "DD-r²SCAN": 1.58, "HISS": 1.56, "r²SCAN": 1.53}, "longest_move_of_an_atom_Å": {"HSE06": 0.12, "DD-r²SCAN": 0.12, "HISS": 0.12, "r²SCAN": 0.12}, "part_of_each_relaxation_energy_from_ions_beyond_the_cell_eV": 0.39, "states": [{"charge": 3, "net_spin_μB": 3, "structure_in_HSE06": "One Mo lies between the sites, with 6 O at 2.02 Å and 2 Al at 2.37 Å.", "relaxation_energy_eV": {"HSE06": 1.35, "DD-r²SCAN": 1.43, "HISS": 1.43, "r²SCAN": 1.3}, "phonon_energy_meV": {"HSE06": 57, "DD-r²SCAN": 58, "HISS": 59, "r²SCAN": 56}, "Huang_Rhys_factor": {"HSE06": 20.0, "DD-r²SCAN": 22.0, "HISS": 21.0, "r²SCAN": 20.0}}, {"charge": 2, "net_spin_μB": 2, "structure_in_HSE06": "One Mo lies between the sites, with 6 O at 2.07 Å and 2 Al at 2.30 Å.", "relaxation_energy_eV": {"HSE06": 1.39, "DD-r²SCAN": 1.48, "HISS": 1.47, "r²SCAN": 1.37}, "phonon_energy_meV": {"HSE06": 61, "DD-r²SCAN": 62, "HISS": 62, "r²SCAN": 60}, "Huang_Rhys_factor": {"HSE06": 20.0, "DD-r²SCAN": 21.0, "HISS": 21.0, "r²SCAN": 20.0}}], "electron_capture": {"reaction": "Mo_i(+3) + e⁻ → Mo_i(+2)", "centre": "attractive", "energy_released_eV": {"HSE06": 5.22, "DD-r²SCAN": 6.12, "HISS": 5.87, "r²SCAN": 5.0}, "barrier_on_the_curves_eV": {"HSE06": "over 2.5", "DD-r²SCAN": "over 2.5", "HISS": "over 2.5", "r²SCAN": "over 2.5"}, "Marcus's_barrier_eV": {"HSE06": "over 2.5", "DD-r²SCAN": "over 2.5", "HISS": "over 2.5", "r²SCAN": "over 2.5"}, "emitted_light_eV": {"HSE06": 3.82, "DD-r²SCAN": 4.64, "HISS": 4.39, "r²SCAN": 3.63}, "its_width_at_0_K_eV": {"HSE06": 0.75, "DD-r²SCAN": 0.77, "HISS": 0.77, "r²SCAN": 0.74}, "absorbed_light_that_frees_the_carrier_eV": {"HSE06": 6.56, "DD-r²SCAN": 7.55, "HISS": 7.3, "r²SCAN": 6.3}, "doubts_on_the_cross_section": "In HSE06 the capture releases over three times its relaxation energy, where one vibration gives far too little, and other routes usually take over. An attractive centre often captures much faster through its hydrogen-like states.", "direct_multiphonon_cross_section_at_300_K_cm²": {"HSE06": "under 1e-24", "DD-r²SCAN": "under 1e-24", "HISS": "under 1e-24", "r²SCAN": "under 1e-24"}, "in_HSE06": {"coupling_eV_per_u½Å": 0.055, "coupling_taken_at": "Mo_i(+2)", "Sommerfeld_factor_at_300_K": 30.0}}, "hole_capture": {"reaction": "Mo_i(+2) + h⁺ → Mo_i(+3)", "centre": "repulsive", "energy_released_eV": {"HSE06": 2.9, "DD-r²SCAN": 4.03, "HISS": 3.58, "r²SCAN": 2.15}, "Marcus's_barrier_eV": {"HSE06": 0.43, "DD-r²SCAN": 1.14, "HISS": 0.78, "r²SCAN": 0.12}, "emitted_light_eV": {"HSE06": 1.55, "DD-r²SCAN": 2.6, "HISS": 2.15, "r²SCAN": 0.85}, "its_width_at_0_K_eV": {"HSE06": 0.73, "DD-r²SCAN": 0.75, "HISS": 0.76}, "absorbed_light_that_frees_the_carrier_eV": {"HSE06": 4.29, "DD-r²SCAN": 5.51, "HISS": 5.05, "r²SCAN": 3.52}, "doubts_on_the_cross_section": "The coupling along the line is very weak, as it is where symmetry forbids it, so other vibrations, or a band just past the edge, may carry the capture. A point charge overstates the repulsion of so heavy or weakly screened a carrier.", "direct_multiphonon_cross_section_at_300_K_cm²": {"HSE06": "under 1e-24", "DD-r²SCAN": "under 1e-24", "HISS": "under 1e-24", "r²SCAN": "under 1e-24"}, "in_HSE06": {"coupling_eV_per_u½Å": 0.0, "coupling_taken_at": "Mo_i(+3)", "Sommerfeld_factor_at_300_K": 5.9e-06}}, "agreement_between_methods": {"the_level_lies": {"in the gap's lower half": "HSE06, DD-r²SCAN, HISS and r²SCAN"}, "the_lower_barrier_on_the_curves_is": {"the hole's": "HSE06, DD-r²SCAN, HISS and r²SCAN"}, "the_electron's_capture_is": {"inverted": "HSE06, DD-r²SCAN, HISS and r²SCAN"}, "the_hole's_capture_is": {"inverted": "HSE06, DD-r²SCAN, HISS and r²SCAN"}, "range_of_λ_among_the_hybrids_as_percent_of_its_mean": 6}, "atoms_in_HSE06": {"orbital_that_takes_the_carrier": "By Löwdin's projections at x = 0.5 and one k-point, which can make like atoms differ, it has 68% on Mo1 (mostly d), and 0% on the half of the atoms that is furthest from the defect.", "bonds_and_near_distances_that_change_most_Å_from_+3_to_+2": ["O4–Al8 2.151 → 2.032", "O6–Al3 2.151 → 2.032", "O3–Al4 2.151 → 2.032", "O5–Al7 2.151 → 2.032", "Al5–O1 2.151 → 2.033", "Al6–O2 2.151 → 2.033"], "columns": "atom | place at x = 0, in Å from the defect's middle | move to x = 1, in Å | moments at x = 0 and 1, in μB | Bader charges likewise", "nearest_atoms": ["Mo1 | 0.00 0.00 0.00 | 0.00 0.00 0.00 | 2.10 1.49 | 1.70 1.13", "O1 | -0.86 1.42 1.15 | -0.08 0.06 -0.05 | 0.10 0.05 | -1.59 -1.63", "O2 | 0.86 -1.42 -1.15 | 0.08 -0.06 0.05 | 0.10 0.05 | -1.59 -1.63", "O3 | -0.80 -1.46 1.15 | -0.01 -0.10 -0.05 | 0.10 0.05 | -1.59 -1.63", "O4 | 0.80 1.46 -1.15 | 0.01 0.10 0.05 | 0.10 0.05 | -1.59 -1.63", "O5 | 1.66 0.03 1.15 | 0.10 0.04 -0.05 | 0.10 0.05 | -1.59 -1.63", "O6 | -1.66 -0.03 -1.15 | -0.10 -0.04 0.05 | 0.10 0.05 | -1.59 -1.63", "Al1 | 0.00 0.00 -2.37 | 0.00 0.00 0.08 | 0.05 0.02 | 2.56 2.54", "Al2 | 0.00 0.00 2.37 | 0.00 0.00 -0.08 | 0.05 0.02 | 2.56 2.54", "Al3 | -2.50 -1.43 0.26 | 0.01 0.02 -0.02 | 0.02 0.02 | 2.58 2.59", "Al4 | -0.02 -2.88 -0.26 | -0.01 0.01 0.02 | 0.02 0.02 | 2.58 2.59", "Al5 | -2.49 1.46 -0.26 | 0.02 0.00 0.02 | 0.02 0.02 | 2.58 2.59", "Al6 | 2.49 -1.46 0.26 | -0.02 0.00 -0.02 | 0.02 0.02 | 2.58 2.59", "Al7 | 2.50 1.43 -0.26 | -0.01 -0.02 0.02 | 0.02 0.02 | 2.58 2.59", "Al8 | 0.02 2.88 0.26 | 0.01 -0.01 -0.02 | 0.02 0.02 | 2.58 2.59"]}, "curves_in_HSE06": {"columns": "x | Q in u½Å | the cell's energy in eV above its own minimum, of Mo_i(+3) | of Mo_i(+2). Brackets mark a point that the curve leaves out, as one charge's electrons are changing their state there or before it, and a dash one that wasn't obtained.", "points": ["-1.71 | -2.62 | 2.596 | 6.515", "-1.25 | -1.91 | 1.396 | 4.642", "-0.81 | -1.24 | 0.596 | 3.110", "-0.39 | -0.59 | 0.137 | 1.877", "0.00 | 0.00 | 0.000 | 0.999", "0.25 | 0.38 | 0.058 | 0.570", "0.50 | 0.77 | 0.235 | 0.256", "0.75 | 1.15 | 0.532 | 0.065", "1.00 | 1.53 | 0.951 | 0.000", "1.37 | 2.10 | 1.794 | 0.146", "1.74 | 2.67 | 2.945 | 0.607", "2.12 | 3.26 | 4.398 | 1.408", "2.51 | 3.86 | (6.165) | 2.609"]}, "host_crystal": {"primitive_cell_Å": ["-4.7596 0.0000 0.0000", "2.3798 -4.1219 0.0000", "-2.3798 1.3740 4.3321"], "supercell_matrix": [[-2, -3, -1], [0, 2, -1], [3, 0, -1]], "nearest_image_Å": 12.7, "means_over_directions_in_r²SCAN": {"optical_permittivity": 3.1, "static_permittivity": 10.1, "mean_longitudinal_optical_phonon_meV": 108}, "masses_of_one_band_and_valley_in_HSE06": {"electron": {"density_of_states": 0.38, "harmonic_mean": 0.38}, "hole": {"density_of_states": 2.1, "harmonic_mean": 0.9}}}, "notes_on_the_results": {"notes_with_values_in_HSE06_unless_they_name_another_method": ["The search for starts, in HSE06 or r²SCAN, met a state well under its own lowest Mo_i(+3), at this charge or another, in which the host had rearranged further or another defect had formed. That state wasn't taken as a start."]}, "run_times": ["HSE06 relaxation and search for lower electronic states in our DFT code, 3 runs (191 atoms): 21 to 27 s each on one H100.", "HSE06 in our DFT code: both charges' relaxations, the points of both curves, and the searches for lower electronic states (191 atoms): 178 s on one H100.", "HSE06 relaxation of the perfect supercell, and band edges in the primitive cell, in our DFT code (190 atoms): 22 s on one H200.", "HSE06 electron–phonon couplings with the band edges in our DFT code (191 atoms): 140 s on one H100.", "DD-r²SCAN in our DFT code: both charges' relaxations, the points of both curves, and the searches for lower electronic states (191 atoms): 232 s on one H100.", "DD-r²SCAN relaxation of the perfect supercell, and band edges in the primitive cell, in our DFT code (190 atoms): 14 s on one H200.", "HISS in our DFT code: both charges' relaxations, the points of both curves, and the searches for lower electronic states (191 atoms): 231 s on one H100.", "HISS relaxation of the perfect supercell, and band edges in the primitive cell, in our DFT code (190 atoms): 28 s on one H200.", "r²SCAN in our DFT code: both charges' relaxations, the points of both curves, and the searches for lower electronic states (191 atoms): 951 s on 32 vCPUs (AMD EPYC 9755).", "r²SCAN relaxation of the perfect supercell, and band edges in the primitive cell, in our DFT code (190 atoms): 12 s on 32 vCPUs (AMD EPYC)."]}